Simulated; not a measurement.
{"series": "On bare anatase TiO₂(101), one Ti atom takes one acnac after another", "what_changes": "their number", "about": "These values are gathered from the members' own records, and the series may have further members that aren't given here. A pair of members is compared in the methods that have both. The methods disagree on it if two put it in opposite orders, each by more than any stated margin, and it's otherwise too close to tell if one is within that margin. Signs are counted likewise. A percentage is null where the mean size is within the margin. Agreement between methods doesn't show that they're right.", "quantities": [{"quantity": "the energy to take up the last ligand from its acid, in eV", "methods_and_checks": ["A model of a step in thermal atomic layer etching. Materials and reagents are varied systematically, so this pair needn't be a known or workable etch. Each value is the energy of its equation's right side less the left, so a large positive one is a very unfavourable step. What isn't in square brackets is a gas. Each gas is the one written molecule, though some would condense or form dimers, as those of Al and Ga do strongly. Plane-wave PAW DFT, with no zero-point terms. Learned potentials proposed the structures, r²SCAN+rVV10 converged them, and any other method is a single point on those. RPBE has no dispersion term, so can put a state that dispersion binds, as it does a large adsorbed molecule, far too high. This sort missed our check against whether acetylacetone etches oxide powders continuously, a little or not at all, which tests only an order. Over 9 cases, the energy of an atom's whole removal from one flat face in r²SCAN+rVV10 put 7 of 20 like pairs (35%) in the measured order, where the mark was 75% and chance gives 50%. So these energies alone don't tell which oxides an acid etches. No other acid was tested. Split afterwards, 4 of 6 pairs of one valence were right, but only 3 of the other 14. The likely reason is that these energies lack the entropy of the gas that is used up, and so favour a metal that takes more ligands. With two or more ligands on the atom, one search alone can miss a far lower form. "], "members": [{"member": "1", "note": "[surface] + Hacnac → [Ti with 1 acnac, 1 H]. With 1 acnac, 1 of the surface's own O has changed site. That state's energy includes this, on which the methods can differ much. acnac is 4-iminopent-2-en-2-olate. By a learned potential, the surface with 1 acnac on its Ti atom and 1 H on its O atoms is metastable by about 0.2 eV.", "r²SCAN+rVV10": -1.44, "HSE06-D3(BJ)": -1.47, "rev-vdW-DF2": -1.12, "RPBE": 0.27, "ωB97M-V": -1.52}, {"member": "2", "note": "[Ti with 1 acnac, 1 H] + Hacnac → [Ti with 2 acnac, 2 H]. With 1 acnac, 1 of the surface's own O has changed site. That state's energy includes this, on which the methods can differ much. With 2 acnac, the Ti atom has moved 2.4 Å from its site, and is already partly removed. acnac is 4-iminopent-2-en-2-olate. By a learned potential, the surface with 2 acnac on its Ti atom and 2 H on its O atoms is metastable by about 0.5 eV. Its own record lists a doubt.", "r²SCAN+rVV10": -0.86, "HSE06-D3(BJ)": -0.81, "rev-vdW-DF2": -0.65, "ωB97M-V": -0.86}, {"member": "3", "note": "[Ti with 2 acnac, 2 H] + Hacnac → [Ti with 3 acnac, 3 H]. With 2 acnac, the Ti atom has moved 2.4 Å from its site, and is already partly removed. With 3 acnac, the Ti atom has moved 3.2 Å from its site, and is already partly removed. acnac is 4-iminopent-2-en-2-olate. By a learned potential, the surface with 3 acnac on its Ti atom and 3 H on its O atoms is metastable by about 1.1 eV. Its own record lists a doubt.", "r²SCAN+rVV10": -0.62, "HSE06-D3(BJ)": -0.6, "rev-vdW-DF2": -0.59, "RPBE": 0.07, "ωB97M-V": -0.67}]}]}